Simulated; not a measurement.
{"formula": "Rb3TaBr2F6", "space_group": "C2/m", "property": "relaxed structure and formation energy", "method": {"name": "r²SCAN", "program": "dft", "known_error": "On oxides and halides in our tests, it missed measured formation enthalpies by 0.07 eV per atom and volumes by 1% on average. Its competing phases and elements may have used any of our builds. Put on one zero, their energies agreed within 0.13 meV per atom in nine of ten, but about one magnetic run in fifty ended in another state."}, "notes": ["A learned potential took the relaxation's first steps, and DFT finished it. No distortion of lower symmetry was looked for, except any that an order of spins or orbitals brings, so the crystal may be unstable against one.", "The values with spin–orbit coupling rest on a further run, with no atom moved. All the others leave it out.", "The hull is built from a list of measured and predicted phases of these elements, in the same method. Most of those were relaxed by a learned potential and then loosely by DFT, which in a few left the potential's cell as it was.", "In our tests the cohesive energies of 22 transition metals missed by 0.4 eV per atom on average, and a compound carries its elements' errors in proportion.", "A label such as Rb1 counts that element's sites, in the structure's order.", "The formation energy is relative to bcc Rb, bcc Ta, solid Br₂ and F₂ molecules.", "Our list of phases has no other structure of this formula, so none was compared.", "The gap of a halide in r²SCAN is typically 25 to 35% too narrow, by our tests.", "With spin–orbit coupling a gap in r²SCAN is usually too narrow, so it needn't be nearer the real one than the gap without."], "values": {"formation_energy_eV_per_atom": -2.949, "energy_above_hull_meV_per_atom": 63, "cohesive_energy_eV_per_atom": 4.46, "band_gap_eV": 3.57, "gap_is_direct": true, "least_direct_gap_eV": 3.57, "density_g_per_cm3": 3.41, "volume_Å3_per_atom": 28.84, "magnetic_order": "none", "formation_energy_with_spin_orbit_eV_per_atom": -2.947, "band_gap_with_spin_orbit_eV": 3.36, "least_direct_gap_with_spin_orbit_eV": 3.36, "dimensions_of_bonding": 3, "is_polar": false, "nearest_neighbours_Å": {"Ta–F": 1.9, "Rb–F": 2.94, "Rb–Br": 3.28}, "neighbours": {"Rb1": "4 F at 2.94 Å and 2 Br at 3.28 Å", "Rb2": "2 F at 3.02 Å (180° apart) and 4 Br (2 at 3.40 and 2 at 3.42 Å) [RbF₂Br₄ octahedron, angles 77 to 103°]", "Ta": "6 F (4 at 1.90 and 2 at 1.92 Å) [TaF₆ octahedron]", "Br": "5 Rb (1 at 3.28, 2 at 3.40 and 2 at 3.42 Å)", "F1": "1 Ta at 1.92 Å and 2 Rb at 3.02 Å", "F2": "1 Ta at 1.90 Å and 1 Rb at 2.94 Å"}, "shortest_distances_of_other_pairs_Å": {"Rb–Rb": 3.97}, "lowest_mixture_of_other_formulas": [{"formula": "RbTaF6", "space_group": "R-3", "share_of_atoms": 0.667, "formation_energy_eV_per_atom": -3.523, "structure_is_from": "OQMD"}, {"formula": "RbBr", "space_group": "Fm-3m", "share_of_atoms": 0.333, "formation_energy_eV_per_atom": -1.989, "structure_is_from": "the Materials Project"}], "energy_above_that_mixture_meV_per_atom": 63}, "structure": {"cell": {"a": 16.607, "b": 7.936, "c": 5.262, "beta": 93.53}, "sites": [["Rb", "2a", 0, 0, 0], ["Rb", "4f", 0.25, 0.25, 0.5], ["Ta", "2d", 0, 0.5, 0.5], ["Br", "4i", 0.1975, 0, 0.992], ["F", "4i", 0.3869, 0, 0.5576], ["F", "8j", 0.0187, 0.3265, 0.7463]], "relaxed_in": "r²SCAN", "before_relaxation": {"source": "a calculated one from the Alexandria database", "space_group": "C2/m", "cell": {"a": 16.824, "b": 8.047, "c": 5.302, "beta": 93.2}, "sites": [["Rb", "2a", 0, 0, 0], ["Rb", "4f", 0.25, 0.25, 0.5], ["Ta", "2d", 0, 0.5, 0.5], ["Br", "4i", 0.1969, 0, 0.9949], ["F", "4i", 0.3877, 0, 0.5664], ["F", "8j", 0.0203, 0.3269, 0.7456]]}}, "notes_on_the_results": {"notes": ["No moments survive from a start with parallel spins.", "The band gap is direct, at Γ."]}, "run_times": {"relaxation_and_ground_state": ["The learned potential PET-MAD, first guess at the structure, which DFT may not use (12 atoms): 14 s on 4 vCPUs (AMD EPYC).", "r²SCAN single point, 3 runs (12 atoms): from 9 s (16 k-points) to 25 s (120 k-points) on 4 vCPUs (Intel Xeon), summing to 46 s.", "r²SCAN relaxation (12 atoms, 24 k-points, 5 steps): 19 s on 4 vCPUs (Intel Xeon).", "r²SCAN single point with band energies (12 atoms, 24 k-points, bands at 67 k-points): 11 s on 16 vCPUs (Intel Xeon).", "r²SCAN single point with band energies (12 atoms, 24 k-points, bands at 5 k-points): 11 s on 4 vCPUs (Intel Xeon).", "r²SCAN+SOC single point with band energies, 2 runs (12 atoms, 16 k-points): 7 s (bands at 9 k-points) and 15 s (with a search for the band edges over many further k-points) on 16 vCPUs (Intel Xeon).", "Together these used 15 vCPU-minutes."]}}